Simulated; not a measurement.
{"formula": "KSnF5", "space_group": "C2/c", "property": "relaxed structure and formation energy", "method": {"name": "r²SCAN", "program": "dft", "known_error": "On oxides and halides in our tests, it missed measured formation enthalpies by 0.07 eV per atom and volumes by 1% on average. Its competing phases and elements may have used any of our builds. Put on one zero, their energies agreed within 0.13 meV per atom in nine of ten, but about one magnetic run in fifty ended in another state."}, "notes": ["A learned potential took the relaxation's first steps, and DFT finished it. No distortion of lower symmetry was looked for, except any that an order of spins or orbitals brings, so the crystal may be unstable against one.", "The values with spin–orbit coupling rest on a further run, with no atom moved. All the others leave it out.", "The hull is built from a list of measured and predicted phases of these elements, in the same method. Most of those were relaxed by a learned potential and then loosely by DFT, which in a few left the potential's cell as it was.", "A label such as F1 counts that element's sites, in the structure's order.", "The formation energy is relative to bcc K, grey Sn and F₂ molecules.", "The gap of a halide in r²SCAN is typically 25 to 35% too narrow, by our tests."], "structure": {"cell": {"a": 9.901, "b": 7.305, "c": 8.177, "beta": 114.51}, "sites": [["K", "4e", 0, 0.4751, 0.25], ["Sn", "4a", 0, 0, 0], ["F", "4e", 0, 0.0409, 0.25], ["F", "8f", 0.0086, 0.2654, 0.9799], ["F", "8f", 0.2137, 0.012, 0.6085]], "relaxed_in": "r²SCAN", "before_relaxation": {"source": "a calculated one from the Alexandria database", "space_group": "C2/c", "cell": {"a": 10.226, "b": 7.428, "c": 8.327, "beta": 117.14}, "sites": [["K", "4e", 0, 0.48, 0.25], ["Sn", "4a", 0, 0, 0], ["F", "4e", 0, 0.0369, 0.25], ["F", "8f", 0.0087, 0.2655, 0.9836], ["F", "8f", 0.2148, 0.0116, 0.6202]]}}, "values": {"formation_energy_eV_per_atom": -2.869, "energy_above_hull_meV_per_atom": 10, "cohesive_energy_eV_per_atom": 4.08, "band_gap_eV": 5.77, "gap_is_direct": true, "least_direct_gap_eV": 5.77, "density_g_per_cm3": 3.12, "volume_Å3_per_atom": 19.22, "magnetic_order": "none", "formation_energy_with_spin_orbit_eV_per_atom": -2.865, "band_gap_with_spin_orbit_eV": 5.77, "least_direct_gap_with_spin_orbit_eV": 5.77, "dimensions_of_bonding": 3, "is_polar": false, "nearest_neighbours_Å": {"Sn–F": 1.93, "K–F": 2.58}, "neighbours": {"K": "7 F (6 at 2.58 to 2.72 and 1 at 3.17 Å) [distorted KF₇ pentagonal bipyramid]", "Sn": "6 F (2 at 1.93, 2 at 1.95 and 2 at 2.07 Å) [SnF₆ octahedron]", "F1": "2 Sn at 2.07 Å (163° apart) and 1 K at 3.17 Å", "F2": "1 Sn at 1.95 Å and 2 K at 2.65 and 2.72 Å", "F3": "1 Sn at 1.93 Å and 1 K at 2.58 Å"}, "lowest_mixture_of_other_formulas": [{"formula": "K2SnF6", "space_group": "P-3m1", "share_of_atoms": 0.643, "formation_energy_eV_per_atom": -2.989, "structure_is_from": "the Materials Project"}, {"formula": "SnF4", "space_group": "I4/mmm", "share_of_atoms": 0.357, "formation_energy_eV_per_atom": -2.623, "structure_is_from": "the Materials Project"}], "energy_above_that_mixture_meV_per_atom": -11}, "notes_on_the_results": {"notes": ["Through its 6 F, Sn shares corners with 2 Sn (Sn–F–Sn 163°). That count leaves out K.", "The crystal lies 10 meV per atom above another structure of this formula, one from our own calculations in space group P-1. That structure has a formation energy of −2.879 eV per atom and 19.6 Å³ per atom, and is listed with 14 atoms in its primitive cell. On its own mesh of k-points, that structure's gap is 5.9 eV in r²SCAN.", "The relaxed crystal is itself among the listed phases, one from Alexandria.", "No moments survive from a start with parallel spins.", "The band gap is direct, at Γ."]}, "run_times": {"relaxation_and_ground_state": ["The learned potential PET-MAD, first guess at the structure, which DFT may not use (14 atoms): 17 s on 4 vCPUs (AMD EPYC).", "r²SCAN single point, 3 runs (14 atoms): from 7 s (30 k-points) to 27 s (144 k-points) on 4 vCPUs, summing to 47 s.", "r²SCAN relaxation (14 atoms, 45 k-points, 7 steps): 9 s on 16 vCPUs (AMD EPYC).", "r²SCAN single point with band energies (14 atoms, 45 k-points, bands at 95 k-points): 8 s on 16 vCPUs (AMD EPYC).", "r²SCAN single point with band energies (14 atoms, 45 k-points, bands at 5 k-points): 10 s on 4 vCPUs (Intel Xeon).", "r²SCAN+SOC single point with band energies (14 atoms, 30 k-points, bands at 11 k-points): 6 s on 16 vCPUs (AMD EPYC).", "Together these used 11 vCPU-minutes."]}}